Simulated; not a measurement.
{"formula": "Y2VO5", "space_group": "C2/c", "property": "a calculation that gave no result", "of": {"calculation": "a search for hops corrected by DFT", "settings": {"ion": "O", "by": "interstitial", "directions": 1}}, "method": {"name": "a search for hops corrected by DFT, for the crystal as relaxed in r²SCAN+U (U = 1 eV on V)", "program": "UPET 0.3.1, and the DFT code"}, "notes": ["The remaining notes are on the crystal's structure and ground state.", "r²SCAN+U can choose the wrong magnetic order, or give one to a crystal that really has none.", "A U can give moments to a compound with one d electron that really has none, as it does the metal SrVO₃, and VO₂, whose ions really pair."], "caution": "The crystal's structure or ground state is in some doubt; see the notes after the results.", "structure": {"cell": {"a": 15.083, "b": 6.828, "c": 10.261, "beta": 121.76}, "sites": [["Y", "8f", 0.0326, 0.2396, 0.4558], ["Y", "8f", 0.1339, 0.1418, 0.8328], ["V", "8f", 0.1856, 0.4037, 0.3102], ["O", "8f", 0.0202, 0.1036, 0.903], ["O", "8f", 0.0781, 0.515, 0.1473], ["O", "8f", 0.1115, 0.191, 0.3084], ["O", "8f", 0.194, 0.1595, 0.6675], ["O", "8f", 0.2064, 0.4299, 0.9577]], "relaxed_in": "r²SCAN+U (U = 1 eV on V)", "starting_structure": "a calculated one from the Materials Project"}, "ground_state": {"method": "r²SCAN+U", "program": "dft", "energy_above_hull_meV_per_atom": 68, "magnetic_order": "ferromagnetic", "kind_of_order_is_decided_in_this_method": false}, "notes_on_the_results": {"notes": ["No barrier is given for interstitial O, since DFT didn't settle the saddle in 10 steps from the learned potential's structure. The search ran in the learned potential PET-OMat, in a supercell of 96 atoms that repeats every 10.3 Å, with the crystal's lattice held. The interstitial is made by adding O²⁻, against a uniform background charge. As the potential relaxes it in this supercell, without DFT, the interstitial can rest in several forms. Form A is a pair of O atoms 2.41 Å apart that share one O3 site. Form B, which is 0.04 eV higher, is at (0.28, 0.69, 0.34), with 2 V at 2.02 to 2.07 Å, 2 Y at 2.37 to 2.76 Å and 8 O at 2.59 to 2.95 Å. Form C, which is 0.09 eV higher, is a pair of O atoms 2.47 Å apart that share one O4 site. Form D, which is 0.76 eV higher, is spread out, with 4 O atoms off their sites in place of 3, whose sites span 5.02 Å. Form E is 0.76 eV higher. In r²SCAN+U, form B is the lowest, and form C is as low and form A is 0.13 eV higher. Energies are counted from the interstitial's lowest form, and the potential's values, in the same supercell, are in brackets. Those values, all of the potential's other figures below and the lengths of the hops come from structures that the potential relaxed and DFT didn't. The potential's figures are counted from its own lowest form, which it puts 0.06 eV below the one that is lowest in r²SCAN+U. The interstitial's hops calculated in r²SCAN+U are one from form B to form A, in which 3 atoms move, but not in step, by 2.44, 1.85 and 1.18 Å, with its saddle at 0.54 eV (0.38); one from form B to form A, in which 2 atoms move together, by 1.33 and 1.18 Å, at 1.14 eV (0.24). DFT's steps broke off before they had settled the saddle at 1.14 eV, so that energy is only the last step's, and is no result. The potential's own energies, on structures that it relaxed and DFT didn't, give 0.37 eV in this supercell. DFT has no energy for the saddle that limits the path, so none of its figures counts as a value. In the supercell the potential has 0.38 eV for the saddle that limits its own easiest path, and on the same structures, with no atom moved, a second potential, MACE-MPA-0, has 0.25 eV.", "The remaining notes are on the crystal's structure and ground state.", "The magnetic order is undecided, since the lowest states are too close to rank with confidence.", "The gap depends on the order: in r²SCAN+U and on the same k-points, another state, with opposed spins and no net moment, has a gap that is 0.10 eV wider."]}, "run_times": {"this_calculation": ["The learned potential PET-OMat, relaxations and nudged elastic bands for an interstitial's hops, then single points of the smaller cell in MACE-MPA-0 (97 atoms, at least 42 paths, minima and saddles relaxed again with 193 atoms): 4.2 h on 16 vCPUs (AMD EPYC).", "The learned potential PET-OMat, finite-difference Hessian to precondition DFT's steps, 5 runs (97 atoms): 80 to 86 s each on 4 vCPUs (AMD EPYC), summing to 6.8 min.", "r²SCAN+U single point, 33 runs (97 atoms, 1 k-point, spin-polarised, charged cell): 32 s to 1.9 min each on 16 vCPUs (AMD EPYC), summing to 24 min.", "Together these used 75 vCPU-hours."]}}